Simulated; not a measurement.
{"formula": "LaIr3Si2", "space_group": "P6/mmm", "property": "plasma frequency and Fermi velocity", "method": {"name": "r²SCAN", "program": "The DFT code and BoltzTraP2 26.3.1", "known_error": "In our tests on 28 metals, its plasma frequencies missed the measured ones by 13% in the median and were mostly too high, most of all in the magnets Fe and FeSn, at 1.7 and 2.6 times the measured."}, "notes": ["BoltzTraP2 interpolated the bands from 2652 irreducible k-points. The sums over the Fermi surface are at 300 K, without spin–orbit coupling. The plasma frequency is Drude's, unscreened. All electrons are taken to have one mean free path λ, which isn't calculated. Correlations that make electrons heavier are left out."], "values": {"plasma_frequency_eV": 5.43, "rms_fermi_velocity_1e5_m_per_s": 8.15, "resistivity_times_mean_free_path_1e-16_ohm_m2": 14.7, "lowest_plasma_frequency_eV": 3.31, "highest_plasma_frequency_eV": 8.15, "resistivity_times_mean_free_path_along_best_axis_1e-16_ohm_m2": 7.27, "resistivity_times_mean_free_path_along_worst_axis_1e-16_ohm_m2": 30.1}, "structure": {"cell": {"a": 5.632, "c": 3.668}, "sites": [["La", "1a", 0, 0, 0], ["Ir", "3g", 0.5, 0, 0.5], ["Si", "2c", "1/3", "2/3", 0]], "relaxed_in": "r²SCAN", "starting_structure": "a calculated one from the Alexandria database"}, "ground_state": {"method": "r²SCAN", "program": "dft", "energy_above_hull_meV_per_atom": 25, "magnetic_order": "none"}, "notes_on_the_results": {"notes": ["The plasma frequency is 3.31 eV in the ab plane and 8.15 along c, with a root mean square of 5.43. On their own k-mesh, these sums have 0.28 states per eV and atom at the Fermi level.", "The resistivity times λ is 30.1 × 10⁻¹⁶ Ω m² in the ab plane and 7.27 along c, with a harmonic mean of 14.7.", "The remaining notes are on the crystal's structure and ground state.", "The crystal lies 25 meV per atom above another structure of this formula, one built by analogy with a form of PrIr₃Si₂, in space group Imma."]}, "run_times": {"this_property": ["r²SCAN single point with band energies, 6 runs (6 atoms, 539 k-points): from 13 s (bands at 320 k-points) to 25 s (bands at 190 k-points) on 4 vCPUs, summing to 99 s.", "r²SCAN single point with band energies, 4 runs (6 atoms, 539 k-points): from 7 s (bands at 390 k-points) to 14 s (bands at 1,326 k-points) on 16 vCPUs, summing to 39 s.", "BoltzTraP2, band interpolation and Boltzmann transport, 5 runs (6 atoms, 4 bands): from 9 s (70 irreducible k-points) to 62 s (2,652 irreducible k-points) on 4 vCPUs (Intel Xeon), summing to 1.8 min.", "Together these used 24 vCPU-minutes."]}}